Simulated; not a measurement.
{"formula": "TiGeTe4", "space_group": "Cmc2_1", "property": "band gap under pressure", "method": {"name": "r²SCAN+rVV10, from cells of slightly less and more volume with the shape and atoms relaxed, at 0 K", "program": "dft", "known_error": "In our tests of r²SCAN on nine mostly stiff crystals without moments, the gap's dE/d ln V was on average 1.0 eV from the measured one and its dE/dP 7 meV per GPa, though a soft crystal's error per GPa can be many times that."}, "notes": ["Its molecules, chains or layers are only weakly bound to one another, so the modulus, and any slope per GPa, is rough.", "The slopes leave out spin–orbit coupling, which can change them."], "caution": "The crystal's structure or ground state is in some doubt; see the notes after the results.", "structure": {"cell": {"a": 3.906, "b": 16.006, "c": 10.859}, "sites": [["Ti", "4a", 0, 0.1544, 0], ["Ge", "4a", 0, 0.2696, 0.1838], ["Te", "4a", 0, 0.1206, 0.7272], ["Te", "4a", 0, 0.2254, 0.4241], ["Te", "4a", 0, 0.3952, 0.6853], ["Te", "4a", 0, 0.4754, 0.4659]], "relaxed_in": "r²SCAN+rVV10", "starting_structure": "a calculated one, made by putting other elements into a structure from the Materials Project or the Crystallography Open Database and relaxing it with the learned potential PET-OMat"}, "values": {"gap_slope_with_pressure_meV_per_GPa": -57.1, "gap_slope_with_log_volume_eV": 1.45, "least_direct_gap_slope_with_log_volume_eV": 1.62, "hydrostatic_bulk_modulus_GPa": 25.4}, "ground_state": {"method": "r²SCAN+rVV10", "program": "dft", "energy_above_hull_meV_per_atom": 8, "band_gap_eV": 0.32, "band_gap_with_spin_orbit_eV": 0.23, "magnetic_order": "none"}, "notes_on_the_results": {"notes": ["With 1% less and more volume (steps of 0.01 in ln V), and the shape and atoms relaxed, the pressure changes by +0.26 and −0.24 GPa, which is a bulk modulus of 25.4 GPa. Each 1% of volume changes a by 0.14%, b by 0.71% and c by 0.15%.", "The r²SCAN+rVV10 gap changes by −14 meV when squeezed and by +15 meV when stretched, so dE/d ln V is 1.45 eV and dE/dP is −57.1 meV per GPa.", "The least direct gap changes by −16 meV when squeezed and by +16 meV when stretched, so its dE/d ln V is 1.62 eV and its dE/dP is −63.7 meV per GPa.", "The remaining notes are on the crystal's structure and ground state.", "In r²SCAN+rVV10, a gap as narrow as this crystal's is often half the real one, or less."]}, "run_times": {"this_property": ["r²SCAN+rVV10 relaxation in a fixed cell, 6 runs (12 atoms, 120 k-points): from 12 s (1 step) to 35 s (5 steps) on 16 vCPUs (AMD EPYC), summing to 2.2 min.", "r²SCAN+rVV10 single point with band energies, 3 runs (12 atoms, 80 k-points, bands at 55 k-points): 20 to 21 s each on 16 vCPUs (AMD EPYC), summing to 62 s.", "Together these used 52 vCPU-minutes."]}}